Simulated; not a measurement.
{"formula": "AuIn", "space_group": "Pnma", "property": "Mössbauer parameters", "of": {"nucleus": "197Au"}, "method": {"name": "r²SCAN", "program": "dft", "known_error": "Those of linear gold(I) were 11 to 38% too small, and those of square-planar gold(III) up to 1.9 mm/s off, most of all where the measured one is near zero."}, "notes": ["Spin–orbit coupling is left out, which can move the gradients at and beside Au and In. In our tests it moved some heavy elements' by next to nothing, and Bi's in Bi₂Se₃ by over half.", "The line was fitted to shifts from −1.47 to +2.45 mm/s, so one outside that range may be further off."], "structure": {"cell": {"a": 6.933, "b": 3.937, "c": 6.23}, "sites": [["Au", "4c", 0.0188, 0.25, 0.1751], ["In", "4c", 0.182, 0.25, 0.5922]], "relaxed_in": "r²SCAN", "starting_structure": "a calculated one from the Alexandria database"}, "values": {"sites": {"Au": {"isomer_shift_mm_per_s": null, "quadrupole_splitting_mm_per_s": -0.9, "Vzz_1e21_V_per_m2": -7.88, "asymmetry": 0.71, "Vzz_axis": "at 63° to its shortest bond (to In)"}}}, "ground_state": {"method": "r²SCAN", "program": "dft", "energy_above_hull_meV_per_atom": 16, "magnetic_order": "none"}, "notes_on_the_results": {"notes": ["The parameters are for atoms at rest. Velocities are for the γ ray of 77.3 keV. The splitting has the sign of eQVzz, for the ground level's tabulated quadrupole moment Q of +547 mb (Stone, IAEA, INDC(NDS)-0833, 2021).", "At Au the isomer shift comes out as +3.20 mm/s.", "By Löwdin's projections in the DFT code, Au's d orbitals hold 9.64 electrons, and dxy + dx²−y² − (dxz + dyz)/2 − dz² is 0.00, with z along the axis of Vzz. These counts move charge from anions to cations, so they compare only between sites with like neighbours, and to about 0.03 electron. A positive imbalance makes Vzz more positive, but uneven p orbitals, which aren't counted, often outweigh it.", "The isomer shift is against a source in Pt, from the density at the nucleus by a straight line that is fitted to the measured shifts of 12 sites. It misses those by nearly a fifth of their range, so the shift isn't given as a value.", "The remaining notes are on the crystal's structure and ground state.", "The crystal lies 16 meV per atom above another structure of this formula, one from our own calculations in space group Cmcm."]}, "run_times": {"this_property": ["r²SCAN single point with electric field gradients (8 atoms, 2,340 k-points): 69 s on 4 vCPUs (Intel Xeon).", "r²SCAN single point with electric field gradients on a coarser k-mesh as a check (8 atoms, 1,120 k-points): 65 s on 4 vCPUs (Intel Xeon).", "r²SCAN single point (8 atoms, 540 k-points): 51 s on 4 vCPUs (Intel Xeon).", "Together these used 12 vCPU-minutes."]}}